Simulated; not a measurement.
{"formula": "K3YSi2O7", "space_group": "P6_3/mmc", "property": "band gap under pressure", "method": {"name": "r²SCAN, from cells of slightly less and more volume with the shape and atoms relaxed, at 0 K", "program": "dft", "known_error": "In our tests of r²SCAN on nine mostly stiff crystals without moments, the gap's dE/d ln V was on average 1.0 eV from the measured one and its dE/dP 7 meV per GPa, though a soft crystal's error per GPa can be many times that."}, "notes": ["The remaining notes are on the crystal's structure and ground state.", "The gap in r²SCAN is typically 20 to 30% too narrow, by our tests."], "caution": "Some of these results are doubtful; see the notes after them.", "values": {"gap_slope_with_pressure_meV_per_GPa": 18.4, "gap_slope_with_log_volume_eV": -1.83, "least_direct_gap_slope_with_log_volume_eV": -1.83, "hydrostatic_bulk_modulus_GPa": 99.7}, "structure": {"cell": {"a": 5.775, "c": 14.102}, "sites": [["K", "2b", 0, 0, 0.25], ["K", "4f", "1/3", "2/3", 0.5882], ["Y", "2a", 0, 0, 0], ["Si", "4f", "1/3", "2/3", 0.133], ["O", "2c", "1/3", "2/3", 0.25], ["O", "12k", 0.1795, 0.359, 0.0965]], "relaxed_in": "r²SCAN", "starting_structure": "a calculated one from the Materials Cloud three-dimensional crystals database, as copied in the data set Massive Atomic Diversity"}, "ground_state": {"method": "r²SCAN", "program": "dft", "energy_above_hull_meV_per_atom": 0, "band_gap_eV": 4.17, "magnetic_order": "none"}, "notes_on_the_results": {"notes": ["With 2% less and more volume (steps of 0.02 in ln V), and the shape and atoms relaxed, the pressure changes by +2.08 and −1.91 GPa, which is a bulk modulus of 99.7 GPa. Each 1% of volume changes a by 0.37% and c by 0.26%.", "The r²SCAN gap changes by +36 meV when squeezed and by −37 meV when stretched, so dE/d ln V is −1.83 eV and dE/dP is 18.4 meV per GPa.", "The gap stays direct, so the least direct gap has nearly the same slope.", "Its elastic constants didn't settle whether the structure is mechanically stable, and these results are for it with its symmetry kept."]}, "run_times": {"this_property": ["r²SCAN relaxation in a fixed cell, 5 runs (26 atoms, 147 k-points): from 9 s (2 steps) to 18 s (5 steps) on 16 vCPUs (AMD EPYC), summing to 66 s.", "r²SCAN single point with band energies, 3 runs (26 atoms, 32 k-points, bands at 20 k-points): 7 to 10 s each on 16 vCPUs (AMD EPYC), summing to 26 s.", "Together these used 25 vCPU-minutes."]}}